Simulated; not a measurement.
{"formula": "Ca2LaZn3", "space_group": "Cmmm", "property": "electric field gradients and quadrupole couplings", "method": {"name": "r²SCAN", "program": "dft", "known_error": "In our tests on 74 crystals, 83 quadrupole couplings of various elements lay typically 10% from the measured ones, and within 25% four times in five, though small ones can be far off."}, "notes": ["The gradients are for atoms at rest. Vzz is the tensor's principal value of largest size. A coupling is the size of eQVzz/h, for the isotope's tabulated quadrupole moment Q (Stone, IAEA, INDC(NDS)-0833, 2021). A site's number counts its element's sites in the structure's order."], "structure": {"cell": {"a": 5.243, "b": 15.737, "c": 7.326}, "sites": [["Ca", "2a", 0, 0, 0], ["Ca", "2d", 0, 0, 0.5], ["Ca", "4i", 0, 0.3319, 0], ["La", "4j", 0, 0.3358, 0.5], ["Zn", "4l", 0, 0.5, 0.2517], ["Zn", "8n", 0, 0.1652, 0.2491]], "relaxed_in": "r²SCAN", "starting_structure": "a calculated one from the Alexandria database"}, "values": {"sites": {"Ca1": {"Vzz_1e21_V_per_m2": -0.37, "asymmetry": 0.46, "isotope": "43Ca", "quadrupole_coupling_size_MHz": 0.369, "highest_NQR_line_MHz": 0.077}, "Ca2": {"Vzz_1e21_V_per_m2": -0.72, "asymmetry": 0.44, "isotope": "43Ca", "quadrupole_coupling_size_MHz": 0.71, "highest_NQR_line_MHz": 0.149}, "Ca3": {"Vzz_1e21_V_per_m2": 0.19, "asymmetry": 0.46, "isotope": "43Ca", "quadrupole_coupling_size_MHz": 0.19, "highest_NQR_line_MHz": 0.04}, "La": {"Vzz_1e21_V_per_m2": -0.9, "asymmetry": 0.72, "Vzz_axis": "along b", "isotope": "139La", "quadrupole_coupling_size_MHz": 4.47, "highest_NQR_line_MHz": 0.905}, "Zn1": {"Vzz_1e21_V_per_m2": -0.99, "asymmetry": 0.21, "isotope": "67Zn", "quadrupole_coupling_size_MHz": 2.92, "highest_NQR_line_MHz": 0.868}, "Zn2": {"Vzz_1e21_V_per_m2": -0.45, "asymmetry": 0.08, "isotope": "67Zn", "quadrupole_coupling_size_MHz": 1.33, "highest_NQR_line_MHz": 0.398}}}, "ground_state": {"method": "r²SCAN", "program": "dft", "energy_above_hull_meV_per_atom": 27, "magnetic_order": "none"}, "notes_on_the_results": {"notes": ["At Ca1, Ca2, Ca3, Zn1 and Zn2, a coarser mesh of k-points may change the gradient by up to a quarter, or by 0.04 × 10²¹ V/m² where it is small."]}, "run_times": {"this_property": ["r²SCAN single point with electric field gradients, 2 runs (12 atoms): 16 s (320 k-points) and 22 s (576 k-points) on 16 vCPUs (AMD EPYC)."]}}